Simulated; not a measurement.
{"film": "Mo", "face": "Mo(110)", "precursor": "MoCl4", "co_reactants": ["H2O"], "about": "A calculated cycle of thermal atomic layer deposition (ALD), in growth on one face of the film itself, so it says nothing of nucleation on another material. Its values are calculated, and use a measurement only where they say so. The precursor and the process may never have been tried, and volatility wasn't calculated. * marks an adsorbed species, (g) a gas and (s) a solid. Formulas show which atoms are joined, and no multiple bonds.", "caveat": "In rev-vdW-DF2's tests of this slab with Cl, CO and an adatom, a finer k-mesh than the energies' moved an energy of adsorption by up to 0.03 eV (1.5%), a wider cell (where the site was the same) by 0.02 eV (0.8%), and more held layers by 0.02 eV (0.9%), where the percentages are of those energies' mean size.", "series": ["Thermal ALD on Mo(110) with H2O, in which the metal's precursor changes", "Thermal ALD on Mo(110) from MoCl4, in which the co-reactant changes", "Thermal ALD from MoCl4 and H2O, in which the film or its face changes"], "conditions": "MoCl4 at 10 Pa for 2 s, then H2O at 100 Pa for 10 s, each followed by 5 s in vacuum. Single MoCl4 units are in equilibrium with larger molecules, which are taken to land as such units with no barrier.", "method": {"slab": "The slab was cut from the crystal at rev-vdW-DF2's lattice (a = 3.149 Å), and is 6.7 Å thick, with its lowest 50% of atoms held.", "dft": "Plane-wave PAW DFT in our DFT code. Each adsorbed fragment and each step was calculated alone on a slab about 11 to 14 Å wide. Learned potentials proposed poses and paths, and rev-vdW-DF2 gave the structures and the adsorbates' harmonic vibrations. r²SCAN+rVV10, optB88-vdW and RPBE are single points on those. optB88-vdW is close kin to rev-vdW-DF2, so their agreement shows little. RPBE has no dispersion, and can leave a molecule unbound on those structures, which acts as a false barrier to its landing, so its kinetics means little for bulky precursors.", "network": "The steps were listed by rule: the loss of each ligand, the scissions of small fragments, chosen transfers of H and of ligands, and the ways to volatile products. A step outside that list may be faster. A metal complex or silane that any of our cycles doses is taken only in the pose in which it lands, even where a step makes it on the face. Some have a form that is lower by 0.2 to about 2 eV, so such a step can be far too slow.", "rates": "Harmonic transition-state theory, on the adsorbates' own modes less a saddle's lowest, with those under 50 cm⁻¹ raised to that, and ideal gases with their full entropy. There's no tunnelling, and equivalent paths count once. Diffusion and a molecule's landing in its adsorbed state are assumed to have no barrier. An atom joins or leaves a solid, with no barrier, as a bare adatom. On a flat face a lone one usually lies well above the solid, so the last ligand may leave more easily at a real step or island. A metal atom can also do so with one of the face's O, as at a kink, and in a further run with one halogen. Either can give etching, which may or may not be real. Where DFT's layers of a compound film's own elements, or of Al or Zn, gather into islands, atoms also pass straight between those and the solids, which can speed etching as well as growth, though a step's values are a lone adatom's. Other atoms first have to leave theirs.", "simulation": "Our own mean-field rate equations, with 15 sites a nm² and nothing fitted to measurements, ran from the clean face for up to 100 cycles. Residues can go on building up for thousands, so even a growth that isn't marked as still changing may later fall, or stop. By-products never return, one with a metal, Si or B but no C or H leaves no faster than its vapour pressure in that functional allows (where it isn't also a reactant, and the calculated solids and 100 Pa of O2 can make it up; RPBE's is often many powers of ten above the others', and can give false etching), and the face keeps its structure. In a cycle, residues stay on top and block the face, and a solid that their chemical potentials favour is only noted. The precursor was also run by itself, on the steps that all its cycles on this face share, and once more with its metal's carbides, nitrides, oxides and phosphides free to grow and one atomic layer of the film within reach. Any carbon of its own can also become graphite, with no barrier, in a third such run, and in no other. In those three its own O, and its N except on a nitride, are crowded as its other fragments are. No other solid has a surface of its own, so the model can miss the growth of an oxide that ends a real window. The cycles ended sooner only where they repeated exactly, or were very slow to integrate. Any others are marked as still changing if their deposit varied by over 5% plus 0.005 atoms a nm² in the last 30, unless they swing. A swing's mean can depend on the time steps. Bare foreign adatoms that are under 1e-20 a site name no solid, unless the face also holds islands of them, or bare carbon chains.", "crowding": "A fragment's binding weakens as in DFT's layers of it, or of one with the same two or more atoms other than H, and steeply beyond the densest, which a small cell can make too sharp for a large ligand. Any other, and NH3, is raised by the layer's spreading pressure times its van der Waals footprint, and if it's volatile by at most its binding. Any attraction in DFT's layers is left out, unless single atoms gather into islands. A gas with a calculated vapour pressure counts as volatile above 1e-4 Pa, a sharp switch that can itself start or stop the growth. Only this cycle's own layers lend their curves, so another cycle on this face may crowd the same fragment differently. A molecule that may lie on top of the layer takes almost no room, so one that evaporates slowly can pile up past a layer. A metal complex's saddle is raised as its reactants are, and any other by the mean of its two sides. There are no hydrogen bonds between unlike species, so NH3 and H2O are hindered too much. In 5678 of our rev-vdW-DF2 calculations of a fragment or a saddle in a layer of another, made after this rule was chosen, the mean rise was 0.52 eV, and 0.80 eV by this rule, whose mean error was 0.50 eV (77% of the rises' mean size). 40% of those layers were of O, CO, Cl or F, and 75% on pure metals. A full layer can jam, since a step's products need their whole size in it, which can give a false lack of growth. Growth can be very sensitive to those sizes: making one residue 7% smaller cut one cycle's a hundredfold, and giving fragments that differ only in H their own sizes, in place of one, moved some onsets by over 200 K, in several functionals alike. The model also assumes that H crowds only H, that bare metal atoms crowd only each other, that a co-reactant's own O, N, halogen, Si, B, Al or Zn species crowd only each other (but for O beside a halide or oxide precursor), and that all the rest crowd each other. In DFT's layers those groups do crowd each other. The assumption stands in for a real layer's defects and for reactions on top of it, so the groups' amounts can add up to more than a real face holds. One further run has a single group."}, "checks_against_measurements": ["This model missed our pass mark against published processes (70% of each outcome right, and temperatures within 50 K, better than guessing their median and 75% in order). So did an earlier version, whose cases guided its changes. It ran at its own doses, on flat faces, and is fitted to no case, but wasn't built blind to any. Growth counted, self-limited or not, at any temperature that the paper tried, unless one foreign solid stayed favoured. The figures are rev-vdW-DF2's. Its new cases are too few for a pass. Of 6 processes that grew the metal, it grew it in 3, but all of those are just old cases with one more dose. In 6 that grew an oxide or a nitride, it grew no metal, but nothing else either. For 7 precursors, its temperatures of decomposition were a mean 219 K from the published ones (42% of the absolute temperature; +162 K with its sign), or 120 K (23%; +40 K) if their carbon can become graphite, against 85 K for guessing their median. Many of the published ones are only upper bounds, and one is disputed. On the old cases, which are no test of the changes, it grew the metal in 19 of the 24 that did (RPBE in 4, and rev-vdW-DF2 in 2 if every adsorbate crowds every other), and wrongly in 3 of the 11 that didn't. It was off by 78 K (16%; +58 K) in 18 lowest reported temperatures of growth, against 47 K for guessing, and by 267 K (50%; +255 K) in 8 of decomposition, or 126 K (24%; +37 K) with graphite, against 86 K. Temperatures outside 50 to 650 °C count as those ends, and without graphite 9 of the 15 precursors didn't decompose below 650 °C. Most of the processes that grew the metal burn the ligands of Ru, Rh or Ir, and none confirms the model's growth from a chloride, or of a silicide or an aluminide.", "Against the tabulated enthalpies of 26 whole reactions of 12 precursors (halides, carbonyls and RuO₄), for each molecule of precursor, the mean absolute error was 1.57 eV (47% of the mean size) in rev-vdW-DF2, 1.59 (47%) in r²SCAN+rVV10, 1.94 (57%) in optB88-vdW and 1.76 (52%) in RPBE. Every one was too far uphill in every method, so the methods' spread doesn't show this error. VASP repeated three of them in all but RPBE, and was a further 0.05 to 0.36 eV uphill (2% to 13% of the error). In rev-vdW-DF2, 93 differences between them of over 0.3 eV (5.1 on average) were 15% off, and 95% had the right sign. So rev-vdW-DF2 missed our pass mark (0.5 eV and 15%). For 3 that burn two precursors' ligands, the mean absolute error was 5.53 eV (8.9% of the mean size) in rev-vdW-DF2, 4.46 (7.1%) in r²SCAN+rVV10, 5.67 (9.1%) in optB88-vdW and 4.88 (7.8%) in RPBE. So rev-vdW-DF2 missed our pass mark (the same).", "Against 15 barriers of small molecules on Ru, Rh, Ir and NiAl, derived from measurements (three are those of functionals that match molecular beams, one of them RPBE), the mean absolute error was 0.41 eV (46% of the mean size) in rev-vdW-DF2, 0.50 (55%) in r²SCAN+rVV10, 0.35 (39%) in optB88-vdW and 0.16 (18%) in RPBE. On average rev-vdW-DF2 put the 7 from the gas 0.56 eV (77%) too low, the 5 splittings on the surface 0.29 eV (31%) too low and the 3 recombinations 0.28 eV (22%) too high. In rev-vdW-DF2, 29 differences between them of over 0.2 eV (0.87 on average) were 58% off, and 86% had the right sign. So rev-vdW-DF2 missed our pass mark (0.2 eV and 25%, with differences under 50% off and 85% right in sign). RPBE met it. Trends between faces are barely tested. No measured case had a halogen, a precursor or a large ligand, or was on Mo or a silicide.", "Against 9 binding energies of H, O and small molecules on Ru, Rh and Ir, derived from measurements, the mean absolute error was 0.33 eV (29% of the mean size) in rev-vdW-DF2, 0.49 (43%) in r²SCAN+rVV10, 0.33 (29%) in optB88-vdW and 0.29 (25%) in RPBE. In rev-vdW-DF2, all of them were too strong. RPBE's error is mostly that of NH₃ and two alkanes, which it binds too weakly or not at all. In rev-vdW-DF2, 7 differences between them of over 0.2 eV (0.61 on average) were 25% off, and 100% had the right sign. So rev-vdW-DF2 missed our pass mark (0.2 eV and 25%, with differences under 50% off and 85% right in sign). Trends between faces are barely tested. No measured case had a halogen, a precursor or a large ligand, or was on Mo or a compound."], "this_network": {"fragments": 22, "steps": {"with a saddle": 23, "with no saddle on their lowest proposed path": 3, "with an estimated top": 1, "dropped, since a fragment of theirs falls apart by itself": 2, "left out for want of a value": 1}, "layers": 4, "left_out": ["MoCl* + H* → Mo* + HCl*"]}, "how_steps_are_given": "Each functional's list is the reaction energy and the barrier (electronic, in eV), and log10 of the rate constant per second at 200, 300 and 400 °C. All are for the bare face, and count from reactants that lie apart, so crowding changes them. A rate is the constant times each reactant's coverage, and a landing's is for one site at its dose's pressure. The bonds and the prefactor are rev-vdW-DF2's, and the prefactor goes with the electronic barrier at 300 °C. The lists of fastest steps rank only scissions, chosen transfers and desorption, and not additions or most other reverse steps, which may be faster.", "cycle": {"simulation": "rev-vdW-DF2's at 400 °C", "outcome": "no growth of Mo, with solid MoCl2 favoured", "route": "A closed route for one unit of film, which doesn't run at any useful rate. It's pieced together from the commonest steps in any of that simulation's cycles, with a preference for taking up a co-reactant and for ordinary by-products.", "net": {"reaction": "MoCl4(g) + 2 H2O(g) → Mo(s) + O2(g) + 4 HCl(g)", "electronic energy, and free energy at 200, 300 and 400 °C with each gas at 1 bar, in eV": {"rev-vdW-DF2": [5.32, 3.87, 3.65, 3.42], "r²SCAN+rVV10": [5.8, 4.36, 4.13, 3.9], "optB88-vdW": [5.57, 4.12, 3.9, 3.67], "RPBE": [5.41, 3.97, 3.74, 3.51]}, "agreement": "The functionals agree on the sign at 300 °C, where they differ by up to 0.48 eV, or 12% of its mean size.", "by_other_methods": {"about": "Enthalpy at 298 K, partly from measurement. The gases and the solid's free atoms are in each method, in Gaussians, with rev-vdW-DF2's vibrations. The atoms condense by their elements' measured enthalpies of sublimation (CRC Handbook, 2000), and a compound forms from its elements in rev-vdW-DF2. It has no spin–orbit coupling, whose lowering of a heavy atom would put deposition further downhill. No rate or simulation uses it. Against the tabulated enthalpies of 12 reductions of gaseous halides and oxides by H₂, the mean absolute error was 0.46 eV (20% of the mean size) in ωB97M-V, 0.55 (23%) in ωB97M(2) and 0.35 (15%) in CCSD(T). So ωB97M-V missed our pass mark (0.5 eV and 15%). On the 26 reactions by which the slabs' methods were checked, the mean absolute error was 0.72 eV (21% of the mean size) in ωB97M-V, 0.85 (25%) in ωB97M(2) and 0.32 (9.4%) in CCSD(T). On the 3 that burn ligands, the mean absolute error was 1.68 eV (2.7% of the mean size) in ωB97M-V, 1.68 (2.7%) in ωB97M(2) and 0.32 (2.1%) in CCSD(T) (on the 1 that gave a value). No scored case had Rh or Ir.", "enthalpy_at_25_°C_eV": {"CCSD(T)": 4.4, "ωB97M-V": 4.37, "ωB97M(2)": 4.56}}}, "doses": [{"dose": "MoCl4", "sum": "MoCl4(g) → Mo(s) + 4 Cl*", "steps": [{"step": "MoCl4(g) → MoCl4*", "rev-vdW-DF2": [-5.74, 0.0, 3.7, 3.7, 3.6], "r²SCAN+rVV10": [-5.91, 0.0, 3.7, 3.7, 3.6], "optB88-vdW": [-5.64, 0.0, 3.7, 3.7, 3.6], "RPBE": [-3.59, 0.0, 3.7, 3.7, 3.6]}, {"step": "MoCl4* → MoCl2* + 2 Cl*, with no saddle by assumption", "note": "Many starts of MoCl4* fell apart as they relaxed on the learned potential PET-MAD, so the simulation lets it split and rejoin with no saddle, beside any path that has one. DFT didn't test that.", "reaction_energy_eV": {"rev-vdW-DF2": -0.99, "r²SCAN+rVV10": -0.95, "optB88-vdW": -0.99, "RPBE": -1.17}}, {"step": "MoCl2* → MoCl* + Cl*", "rev-vdW-DF2": [0.04, 0.38, 8.8, 9.5, 10.0], "r²SCAN+rVV10": [-0.01, 0.35, 9.1, 9.8, 10.2], "optB88-vdW": [0.06, 0.4, 8.6, 9.3, 9.9], "RPBE": [0.11, 0.49, 7.7, 8.6, 9.2], "bonds_at_the_saddle": "Mo–Cl 2.88 Å", "log10_prefactor": 12.8}, {"step": "MoCl* → Mo* + Cl*", "rev-vdW-DF2": [-0.3, 0.09, 11.7, 11.9, 12.0], "r²SCAN+rVV10": [-0.32, 0.08, 11.8, 12.0, 12.1], "optB88-vdW": [-0.28, 0.09, 11.7, 11.9, 12.0], "RPBE": [-0.19, 0.14, 11.2, 11.5, 11.6], "bonds_at_the_saddle": "Mo–Cl 2.72 Å", "log10_prefactor": 12.7}, {"step": "Mo* → Mo(s)", "reaction_energy_eV": {"rev-vdW-DF2": -1.12, "r²SCAN+rVV10": -1.18, "optB88-vdW": -1.03, "RPBE": -0.99}}]}, {"dose": "H2O", "sum": "2 H2O(g) + 4 Cl* → O2(g) + 4 HCl(g)", "steps": [{"step": "H2O(g) → H2O*", "times": "2", "rev-vdW-DF2": [-0.68, 0.0, 5.3, 5.2, 5.2], "r²SCAN+rVV10": [-0.79, 0.0, 5.3, 5.2, 5.2], "optB88-vdW": [-0.69, 0.0, 5.3, 5.2, 5.2], "RPBE": [-0.29, 0.0, 5.3, 5.2, 5.2]}, {"step": "O2* → O2(g)", "rev-vdW-DF2": [1.65, 1.65, -1.2, 1.7, 3.7], "r²SCAN+rVV10": [1.42, 1.42, 1.2, 3.7, 5.4], "optB88-vdW": [1.7, 1.7, -1.8, 1.2, 3.3], "RPBE": [1.24, 1.24, 3.1, 5.3, 6.8], "log10_prefactor": 16.2}, {"step": "H2O* + O* → 2 OH*", "times": "2", "rev-vdW-DF2": [-0.32, 0.23, 10.3, 10.5, 10.6], "r²SCAN+rVV10": [-0.41, 0.2, 10.6, 10.8, 10.9], "optB88-vdW": [-0.34, 0.25, 10.1, 10.3, 10.5], "RPBE": [-0.06, 0.45, 7.9, 8.5, 9.0], "bonds_at_the_saddle": "O–H 1.19 Å, H–O 1.23 Å", "log10_prefactor": 12.5}, {"step": "Cl* + OH* → HCl* + O*", "times": "4", "note": "Its lowest proposed path had no saddle. Any further barrier is the height of a pose on that path over the lowest one.", "rev-vdW-DF2": [1.37, 1.37, 1.0, 3.4, 5.0], "r²SCAN+rVV10": [1.51, 1.51, -0.5, 2.2, 4.0], "optB88-vdW": [1.35, 1.35, 1.2, 3.6, 5.2], "RPBE": [1.16, 1.16, 2.9, 4.9, 6.3], "log10_prefactor": 15.4}, {"step": "HCl* → HCl(g)", "times": "4", "rev-vdW-DF2": [0.36, 0.36, 10.5, 11.1, 11.4], "r²SCAN+rVV10": [0.43, 0.43, 9.8, 10.4, 10.9], "optB88-vdW": [0.37, 0.37, 10.4, 11.0, 11.3], "RPBE": [-0.06, 0.0, 13.0, 13.1, 13.1], "log10_prefactor": 14.2}, {"step": "2 O* → O2*, with no saddle by assumption", "note": "Many starts of O2* fell apart as they relaxed on the learned potential PET-MAD, so the simulation lets it split and rejoin with no saddle, beside any path that has one. DFT didn't test that.", "reaction_energy_eV": {"rev-vdW-DF2": 6.85, "r²SCAN+rVV10": 7.38, "optB88-vdW": 6.89, "RPBE": 6.29}}]}]}, "competing_reactions": {"fastest_steps_of_each_reactant_and_ligand": {"MoCl4*": [{"step": "MoCl4* → MoCl2* + 2 Cl*, with no saddle by assumption", "values": "as above"}, {"step": "MoCl4* → MoCl3* + Cl*", "rev-vdW-DF2": [0.23, 0.23, 10.5, 11.0, 11.2], "r²SCAN+rVV10": [0.25, 0.25, 10.2, 10.8, 11.1], "optB88-vdW": [0.23, 0.23, 10.4, 10.9, 11.2], "RPBE": [0.02, 0.16, 10.8, 11.0, 11.3], "bonds_at_the_saddle": "Mo–Cl 3.28 Å", "log10_prefactor": 13.0}, {"step": "MoCl4* → MoCl4(g)", "rev-vdW-DF2": [5.74, 5.74, -42.1, -31.6, -24.3], "r²SCAN+rVV10": [5.91, 5.91, -43.9, -33.1, -25.5], "optB88-vdW": [5.64, 5.64, -41.0, -30.7, -23.5], "RPBE": [3.59, 3.59, -19.2, -12.7, -8.2], "log10_prefactor": 18.9}], "H2O*": [{"step": "H2O* + O* → 2 OH*", "values": "as above"}, {"step": "H2O* → OH* + H*", "rev-vdW-DF2": [-1.43, 0.37, 9.9, 10.3, 10.5], "r²SCAN+rVV10": [-1.58, 0.37, 9.9, 10.3, 10.5], "optB88-vdW": [-1.45, 0.4, 9.5, 10.0, 10.3], "RPBE": [-1.17, 0.54, 8.1, 8.8, 9.3], "bonds_at_the_saddle": "O–H 1.19 Å", "log10_prefactor": 13.5}, {"step": "H2O* → H2O(g)", "rev-vdW-DF2": [0.68, 0.68, 8.4, 9.4, 10.2], "r²SCAN+rVV10": [0.79, 0.79, 7.2, 8.5, 9.3], "optB88-vdW": [0.69, 0.69, 8.3, 9.4, 10.1], "RPBE": [0.29, 0.29, 12.5, 12.9, 13.1], "log10_prefactor": 15.4}]}, "the_precursor_alone": {"about": "One dose and purge of the precursor on the clean face at 400 °C, in rev-vdW-DF2's simulation.", "gases_given_off_less_taken_up_per_nm2": {"MoCl4(g)": -2.7, "MoCl3(g)": 0.22}, "left_on_each_nm2": {"Cl*": 10}, "doubt": "For its gases to leave at 400 °C, the model's crowding has to weaken their binding: MoCl3's by at least 2.3 eV. On a real face they may stay, or react in another way.", "one_of_its_routes": "MoCl4(g) → Mo(s) + 4 Cl*", "steps": [{"step": "MoCl4(g) → MoCl4*", "values": "as above"}, {"step": "MoCl4* → MoCl2* + 2 Cl*, with no saddle by assumption", "values": "as above"}, {"step": "MoCl2* → MoCl* + Cl*", "values": "as above"}, {"step": "MoCl* → Mo* + Cl*", "values": "as above"}, {"step": "Mo* → Mo(s)", "values": "as above"}]}, "by_thermodynamics": {"about": "Each reactant's most favourable overall reaction by itself or with the film, whatever its rate, among the calculated solids and this network's gases, by rev-vdW-DF2's free energy at 300 °C.", "MoCl4": {"reaction": "Mo(s) + MoCl4(g) → 2 MoCl2(s)", "electronic energy, and free energy at 200, 300 and 400 °C with each gas at 1 bar, in eV": {"rev-vdW-DF2": [-2.56, -1.34, -1.11, -0.87], "r²SCAN+rVV10": [-2.52, -1.3, -1.07, -0.83], "optB88-vdW": [-2.7, -1.48, -1.25, -1.01], "RPBE": [-1.09, 0.12, 0.36, 0.59]}, "agreement": "The functionals disagree on the sign at 300 °C, where they differ by up to 1.61 eV, or 170% of its mean size."}, "H2O": {"reaction": "1/2 Mo(s) + H2O(g) → 1/2 MoO2(s) + H2(g)", "electronic energy, and free energy at 200, 300 and 400 °C with each gas at 1 bar, in eV": {"rev-vdW-DF2": [-0.71, -0.67, -0.63, -0.59], "r²SCAN+rVV10": [-0.76, -0.72, -0.67, -0.63], "optB88-vdW": [-0.9, -0.86, -0.81, -0.77], "RPBE": [-0.23, -0.19, -0.15, -0.11]}, "agreement": "The functionals agree on the sign at 300 °C, where they differ by up to 0.66 eV, or 117% of its mean size."}}, "decomposition_in_the_gas": {"method": "Single points in Gaussian bases in our DFT code, on PBE0-D3(BJ) structures, for the single steps that a search with the learned potential OrbMol-v2 found likeliest. Saddles have transition-state theory's rates, and bonds that break without one a ceiling, from rejoining at every collision. The rates are for 10 Pa of the vapour in 100 Pa of N2, and are forward ones alone, so less is lost where the products rejoin. Surfaces, chains and routes of several steps aren't counted, and can be far faster. Against 5 measured rates of silanes' and aluminium alkyls' eliminations at high pressure, the rates were off by a mean factor of 18.1 in ωB97M-V, 19.8 in PBE0-D3(BJ) and 86.0 in r²SCAN-D4. As free-energy barriers, in ωB97M-V, 8 differences between them of over 0.2 eV (0.68 on average) were 29% off, and 100% had the right sign. So ωB97M-V missed our pass mark (tenfold, with differences under 50% off and 85% right in sign). No transition metal's rate was checked, nor the slowing at low pressure. These rates aren't in the simulation.", "MoCl4": {"fastest_at_400_°C": "MoCl4 → MoCl3 + Cl", "log10 of a ceiling on the calculated channels' forward rate per second at 200, 300 and 400 °C": {"ωB97M-V": [-19.1, -13.3, -9.4], "PBE0-D3(BJ)": [-20.2, -14.2, -10.2], "r²SCAN-D4": [-22.6, -16.1, -11.7], "ωB97M(2)": [-20.0, -14.1, -10.0], "CCSD(T)": [-18.8, -13.1, -9.2]}}, "H2O": {"fastest_at_400_°C": "H2O → OH + H", "log10 of a ceiling on the calculated channels' forward rate per second at 200, 300 and 400 °C": {"ωB97M-V": [-45.4, -36.0, -29.4], "PBE0-D3(BJ)": [-44.1, -35.0, -28.5], "r²SCAN-D4": [-44.1, -34.9, -28.5], "ωB97M(2)": [-45.7, -36.3, -29.6], "CCSD(T)": [-45.7, -36.3, -29.6]}}}}, "simulated_growth": {"about": "Simulated every 25 °C. Growth is the metal's atoms a nm² in the last cycle, and counts from 0.15. It's unlimited, as in chemical vapour deposition, if it's over 30 or if a dose of the precursor by itself still deposits over a quarter as much after 200 to 1,900 s of it, on the shared steps, which lack any traps or routes that this cycle's add. That deposit may then still be changing, by tenfold or more. What one reactant deposits otherwise is named at about that share, and etching is a net loss of the metal. Such rates assume an endless supply of gas. Self-limited growth needn't be saturated, since the cycle may clear the residues that stop a reactant by itself. A window is where growth is self-limited, the metal's share of the deposit is within 9 at.% of the film's, the precursor doesn't go on depositing with its residues, and no foreign solid is named. One is named only if it's favoured at the end of every dose (in unlimited growth, of the precursor's), among the elements and the incomplete set of compounds, nearly all binary, that were calculated. The face also has to hold over one atom a nm² of each of its foreign elements, even if only in whole ligands, so a solid may be favoured within a window too. Of several, the one that gains most for each of its atoms is named, though another may be more stable. Where the cycles swing, and no solid passes that test in all of them, one that passes it in over half of them is named. All four functionals put every checked deposition from a halide, a carbonyl or RuO4 too far uphill, by about half of its enthalpy's mean size, so a lack of growth, or etching, may be false even where they agree.", "doubt": "Up to 400 °C the film is etched as MoOCl3 in only some functionals (350 to 375 °C in RPBE), so that may be their error. Up to 400 °C the film is etched as MoCl3 in only some functionals (400 °C in RPBE), so that may be their error. At 400 °C that gas's vapour pressure is about 1e-3 Pa in rev-vdW-DF2, 1e-4 Pa in r²SCAN+rVV10, 1e-4 Pa in optB88-vdW and 1e8 Pa in RPBE. Near or below the simulated amounts of O*, DFT's layers rebuild the face or react, so their saturation is unsure, and a real face may go on reacting.", "rev-vdW-DF2": {"outcomes": {"50 to 400 °C": "no growth of Mo, with solid MoCl2 favoured", "425 to 550 °C": "no growth of Mo", "575 to 650 °C": "etching"}, "°C": [100, 150, 200, 250, 300, 350, 400], "Mo in a cycle": [0, 0, 0, 0, 0, 0, 0], "Mo from the precursor alone": [0, 0, 0.0066, 0.013, 0, 0, 0], "at_400_°C_where_the_cycles_give_no_growth": {"left_on_each_nm2": {"O*": 12, "Cl*": 1.5}}}, "r²SCAN+rVV10": {"outcomes": {"50 to 325 °C": "no growth of Mo, with solid MoCl2 favoured", "350 to 550 °C": "no growth of Mo, with solid MoO2 favoured", "575 to 600 °C": "no growth of Mo", "625 to 650 °C": "etching"}, "°C": [100, 150, 200, 250, 300, 350, 400], "Mo in a cycle": [0, 0, 0, 0, 0, 0, 0], "Mo from the precursor alone": [0, 0, 0, 0.029, 0.0061, 0, 0], "at_400_°C_where_the_cycles_give_no_growth": {"left_on_each_nm2": {"O*": 14}}}, "optB88-vdW": {"outcomes": {"50 to 325 °C": "no growth of Mo, with solid MoCl2 favoured", "350 to 525 °C": "no growth of Mo", "550 to 650 °C": "etching"}, "°C": [100, 150, 200, 250, 300, 350, 400], "Mo in a cycle": [0, 0, 0, 0, 0, 0, 0], "Mo from the precursor alone": [0, 0, 0.0062, 0.011, 0, 0, 0], "at_400_°C_where_the_cycles_give_no_growth": {"left_on_each_nm2": {"O*": 14}}}, "RPBE": {"outcomes": {"50 to 300 °C": "no growth of Mo", "325 to 650 °C": "etching"}, "°C": [100, 150, 200, 250, 300, 350, 400], "Mo in a cycle": [0, 0, 0, 0, -0.04, -0.47, -2.6], "Mo from the precursor alone": [0, 0, 0, 0, 0, -0.083, -1.9], "at_300_°C_where_the_cycles_give_no_growth": {"left_on_each_nm2": {"Cl*": 7.0, "O*": 0.1}}}, "rev-vdW-DF2, if every adsorbate crowds every other": {"50 °C": "no growth of Mo, with solid MoCl2 favoured", "75 to 200 °C": "no growth of Mo", "225 to 250 °C": "no growth of Mo, with solid MoCl2 favoured", "275 °C": "no growth of Mo", "300 to 350 °C": "no growth of Mo, with solid MoCl2 favoured", "375 to 550 °C": "no growth of Mo", "575 to 650 °C": "etching"}, "rev-vdW-DF2, if a metal atom can join or leave the film with one halogen, as at a kink": {"50 to 400 °C": "no growth of Mo, with solid MoCl2 favoured", "425 to 525 °C": "no growth of Mo", "550 to 650 °C": "etching"}}, "one_simulated_cycle": {"about": "Cycle 3 of rev-vdW-DF2's simulation at 400 °C, on each nm². Only the largest amounts are given.", "doses": [{"dose": "MoCl4", "gases_given_off_less_taken_up": {"MoCl4(g)": -12, "MoOCl3(g)": 9.2, "MoOCl4(g)": 3.1, "Cl2(g)": 0.0073}, "left_after_its_purge": {"Cl*": 11}}, {"dose": "H2O", "gases_given_off_less_taken_up": {"H2O(g)": -12, "HCl(g)": 9.1, "H2(g)": 7.8, "Cl2(g)": 0.047}, "left_after_its_purge": {"O*": 12, "Cl*": 1.5}}]}, "simulated_window_up_to_400_°C": {"rev-vdW-DF2": "none", "r²SCAN+rVV10": "none", "optB88-vdW": "none", "RPBE": "none", "agreement": "No functional has one.", "rev-vdW-DF2, if every adsorbate crowds every other": "none", "rev-vdW-DF2, if the steps whose tops weren't found have no barrier": "none", "rev-vdW-DF2, if a metal atom can join or leave the film with one halogen, as at a kink": "none"}}